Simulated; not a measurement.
{"formula": "K2MgHF3", "space_group": "Immm", "property": "band gap", "method": {"name": "HSE06, without phonons or spin–orbit coupling, but for the values that name the coupling", "program": "dft"}, "notes": ["Coordinates of k are in the reciprocal axes of the conventional cell."], "values": {"band_gap_eV": 6.34, "gap_type": "indirect", "valence_top_at": "zone-boundary point k = (0.5, 0, 0.5)", "conduction_bottom_at": "zone-boundary point k = (0, 0, 1)", "least_direct_gap_eV": 7.2, "least_direct_gap_at": "zone-boundary point k = (0, 0, 1)", "band_gap_with_spin_orbit_eV": 6.34}, "structure": {"cell": {"a": 3.893, "b": 3.985, "c": 13.212}, "sites": [["K", "4i", 0, 0, 0.3515], ["Mg", "2a", 0, 0, 0], ["H", "2b", 0, 0.5, 0.5], ["F", "2d", 0.5, 0, 0.5], ["F", "4i", 0, 0, 0.1518]], "relaxed_in": "r²SCAN", "starting_structure": "a calculated one from the Alexandria database"}, "ground_state": {"method": "r²SCAN", "program": "dft", "energy_above_hull_meV_per_atom": 17, "band_gap_eV": 5.49, "magnetic_order": "none"}, "notes_on_the_results": {"notes": ["Spin–orbit coupling doesn't change the gap in r²SCAN on this structure, and so is taken not to change HSE06's."], "on_the_method": {"known_error": "In our tests on 19 halides to which it gave over 6 eV, HSE06 was 2 eV narrower than the measured gap on average."}}, "run_times": {"this_property": ["HSE06 single point with band energies (7 atoms, 64 k-points, bands at 2 k-points): 7 s on 16 vCPUs (Intel Xeon).", "r²SCAN+SOC single point with band energies (7 atoms, 120 k-points, with a search for the band edges over many further k-points): 7 s on 16 vCPUs (Intel Xeon).", "Together these used 3.7 vCPU-minutes.", "Of these, the runs added for a study of the band edges with spin–orbit coupling (methods run: r²SCAN+SOC) used 1.9 vCPU-minutes.", "A calculation may also rest on runs that weren't added for it."]}}